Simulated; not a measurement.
{"formula": "CdO", "space_group": "Fm-3m", "property": "sound speeds, the Debye temperature, and rough estimates of the thermal conductivity", "method": {"name": "Christoffel's equation for sound, starting from the crystal as relaxed in optB88-vdW", "program": "VASP 6.6.1", "run_in": "optB88-vdW", "by_quantity": ["Debye temperature, longitudinal speed of sound, transverse speed of sound: optB88-vdW, from the elastic constants"], "in_general": "The elastic constants, from strained cells in the ground state's own method, give the speeds and the Debye temperature. Cahill's model gives the conductivity of a glass, and Slack's formula a rough one for the crystal, with no scattering calculated and the anharmonicity guessed from Poisson's ratio. In our test on 51 measured crystals, with r²SCAN's elastic constants, Slack's was typically off by a factor of 2.6, either way. The ground state's own program gives the stresses. Our own scripts fit the elastic constants to them, and apply the published formulas."}, "values": {"longitudinal_sound_speed_of_a_polycrystal_in_km/s": 5.0, "shear_sound_speed_of_a_polycrystal_in_km/s": 2.45, "Debye_mean_of_the_sound_speeds_in_km/s": 2.76, "highest_sound_speed_in_any_direction_in_km/s": 5.01, "lowest_sound_speed_in_any_direction_in_km/s": 2.44, "acoustic_impedance_of_a_polycrystal_in_MRayl": 40.0, "Debye_temperature_from_the_elastic_constants_in_K": 346, "least_lattice_thermal_conductivity_at_300_K_by_Cahill's_model_in_W/(m_K)": 0.88, "lattice_thermal_conductivity_at_300_K_by_Slack's_formula_in_W/(m_K)": null}, "structure": {"cell": {"a": 4.742}, "sites": [["Cd", "4a", 0, 0, 0], ["O", "4b", 0.5, 0.5, 0.5]], "relaxed_in": "optB88-vdW", "starting_structure": "a measured one from the Crystallography Open Database"}, "notes_on_the_results": {"notes": ["Sound, from the elastic constants by VASP's optB88-vdW: in a polycrystal 5.00 km/s lengthwise and 2.45 in shear, from a bulk modulus of 135 GPa, a shear modulus of 48.2 GPa and a density of 8.00 g/cm³. Its acoustic impedance is 40.0 MRayl.", "The three waves' speeds in km/s are 5.01, 2.44 and 2.44 along a. Over all directions they range from 2.44 to 5.01.", "Debye temperature: 346 K, from a mean speed of 2.76 km/s, which is over the single crystal's directions and weights the slowest waves most.", "Cahill's model gives 0.88 W/(m K) at 300 K for the conductivity that its lattice would have as a glass, which is roughly the least that it could have.", "In optB88-vdW it is a metal, whose electrons carry and scatter heat, so Slack's estimate is left out."]}, "run_times": {"this_calculation": ["The learned potential PET-OMat, finite-difference Hessian to precondition DFT's relaxation, 2 runs (2 atoms): 1 s each on 4 vCPUs (AMD EPYC).", "VASP, optB88-vdW relaxation in a fixed cell for the elastic constants, 2 runs (2 atoms, 24×24×24 k-mesh, 1 step): 62 to 80 s each on 16 vCPUs.", "Together these used 38 vCPU-minutes."]}}